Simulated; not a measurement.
{"formula": "YIr5Si2", "space_group": "Immm", "property": "electric field gradients and quadrupole couplings", "method": {"name": "r²SCAN", "program": "dft", "known_error": "These runs use's own PAW data, which differ from the ground state's."}, "notes": ["The gradients are for atoms at rest. Vzz is the tensor's principal value of largest size. A coupling is the size of eQVzz/h, for the isotope's tabulated quadrupole moment Q (Stone, IAEA, INDC(NDS)-0833, 2021). A site's number counts its element's sites in the structure's order.", "Spin–orbit coupling is left out, which can move the gradients at and beside Ir. In our tests it moved some heavy elements' by next to nothing, and Bi's in Bi₂Se₃ by over half."], "caution": "Some of these results are doubtful; see the notes after them.", "values": {"sites": {"Y": {"Vzz_1e21_V_per_m2": 4.83, "asymmetry": 0.39}, "Ir1": {"Vzz_1e21_V_per_m2": 16.6, "asymmetry": 0.97, "Vzz_axis": "along b", "isotope": "191Ir", "quadrupole_coupling_size_MHz": 328, "highest_NQR_line_MHz": 188}, "Ir2": {"Vzz_1e21_V_per_m2": -14.9, "asymmetry": 0.42, "Vzz_axis": "towards a neighbouring Si", "isotope": "191Ir", "quadrupole_coupling_size_MHz": 293, "highest_NQR_line_MHz": 151}, "Si": {"Vzz_1e21_V_per_m2": 3.85, "asymmetry": 0.64}}}, "structure": {"cell": {"a": 3.853, "b": 6.832, "c": 9.565}, "sites": [["Y", "2a", 0, 0, 0], ["Ir", "2d", 0.5, 0, 0.5], ["Ir", "8l", 0, 0.2007, 0.356], ["Si", "4j", 0.5, 0, 0.2553]], "relaxed_in": "r²SCAN", "starting_structure": "a calculated one from the Alexandria database"}, "ground_state": {"method": "r²SCAN", "program": "dft", "energy_above_hull_meV_per_atom": 89, "magnetic_order": "none"}, "notes_on_the_results": {"notes": ["By Löwdin's projections in the DFT code, Ir1's d orbitals hold 8.00 electrons, and dxy + dx²−y² − (dxz + dyz)/2 − dz² is −0.04, with z along the axis of Vzz; Ir2's d orbitals hold 8.04 electrons, and dxy + dx²−y² − (dxz + dyz)/2 − dz² is +0.04, with z along the axis of Vzz. These counts move charge from anions to cations, so they compare only between sites with like neighbours, and to about 0.03 electron. A positive imbalance makes Vzz more positive, but uneven p orbitals, which aren't counted, often outweigh it.", "The gradient at Ir1 and Ir2 is less sure than the known error says.", "At Y and Si, a coarser mesh of k-points may change the gradient by up to a quarter, or by 0.04 × 10²¹ V/m² where it is small.", "Where the asymmetry is near 1, Vzz's sign and axis say little."]}, "run_times": {"this_property": ["r²SCAN single point with electric field gradients (8 atoms, 3,456 k-points): 35 s on 4 vCPUs (AMD EPYC).", "r²SCAN single point with electric field gradients on a coarser k-mesh as a check (8 atoms, 1,728 k-points): 94 s on 4 vCPUs (Intel Xeon).", "r²SCAN single point (8 atoms, 720 k-points): 33 s on 4 vCPUs (Intel Xeon).", "Together these used 11 vCPU-minutes."]}}